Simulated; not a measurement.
{"formula": "Zr6MnGe2", "space_group": "P-62m", "property": "orbital make-up of the electronic states", "method": {"name": "r²SCAN, with Löwdin's projections of the states", "program": "our DFT code", "known_error": "In our tests on 61 crystals, our DFT code and VASP agreed within 0.05 eV on a centre and 1 point on a share nine times in ten, but another choice of orbitals often changes a share by 10 to 60% of itself, and typically moves a centre by 0.1 eV, or by 0.3 for an early metal's d and 0.7 for a metal's p."}, "notes": ["Our DFT code projects the states on free atoms' orbitals, made orthogonal by Löwdin's method, and our own script averages over energy, so counts and shares are approximate.", "A shell's centre is the mean energy of the middle 80% of its filled states, over all its element's atoms, and its marks are the means around their 10% and 90% points. Its count includes its share of the bonds, so a formally empty shell has one too.", "Energies are from the Fermi level, and states are counted down to −12 eV, or −17 for Zr 4d, Ge 4s and Ge 4p. A shell may have gaps between its marks, so its centre is a mean and needn't be a level. Weight in a distant band can pull a mark far out, and the centre too.", "Densities of states are of both spins, and are converged to about 5%, except beside narrow peaks and in dips. Those at the Fermi level are averaged over about 0.1 eV, so beside a steep edge they take in its tail.", "The rest of the states lies in shells that aren't named, such as most elements' outer s, or in no orbital, as between the atoms. Most metals' empty p shells aren't projected on, so their neighbours' counts and shares take in part of that weight.", "The remaining notes are on the crystal's structure and ground state.", "r²SCAN can give a metal moments that are too large, or that the real one lacks, and can choose the wrong order."], "structure": {"cell": {"a": 7.475, "c": 3.752}, "sites": [["Zr", "3f", 0.4103, 0, 0], ["Zr", "3g", 0.7502, 0, 0.5], ["Mn", "1a", 0, 0, 0], ["Ge", "2d", "1/3", "2/3", 0.5]], "relaxed_in": "r²SCAN", "starting_structure": "a calculated one from the Open Quantum Materials Database"}, "values": {"filled_shells": {"Zr 4d": {"electrons_per_atom": 3.1, "centre_eV": -1.55, "lower_mark_eV": -3.9, "upper_mark_eV": -0.3}, "Mn 3d": {"electrons_per_atom": 5.7, "centre_eV": -2.39, "lower_mark_eV": -3.2, "upper_mark_eV": -0.8}, "Ge 4s": {"electrons_per_atom": 1.4, "centre_eV": -8.7, "lower_mark_eV": -9.3, "upper_mark_eV": -6.5}, "Ge 4p": {"electrons_per_atom": 3.2, "centre_eV": -2.56, "lower_mark_eV": -4.1, "upper_mark_eV": -0.9}}, "states_at_the_fermi_level_per_eV_per_atom": 0.87, "mean_states_per_eV_per_atom_in_ranges_from_the_fermi_level": {"−1.5 to 0 eV": 1.09, "−0.3 to 0 eV": 0.97, "0 to 0.3 eV": 0.72, "0 to 1.5 eV": 0.7}, "shares_at_the_fermi_level_percent": {"Zr 4d": 77, "Mn 3d": 6, "Ge 4p": 4, "the rest": 13}, "states_at_the_fermi_level_per_eV_per_atom_of_its_element": {"Zr 4d": 1.01, "Mn 3d": 0.48, "Ge 4s": 0.008, "Ge 4p": 0.14}}, "ground_state": {"method": "r²SCAN", "program": "our DFT code", "energy_above_hull_meV_per_atom": 65, "magnetic_order": "ferromagnetic"}, "notes_on_the_results": {"notes": ["Within 1.5 eV of the Fermi level the density of states, per eV and atom and averaged over about 0.1 eV, is highest (1.39) at −1.15 eV. It stays above half of that from −1.53 to +0.13 eV, which reaches beyond those 1.5 eV. Within 1.5 eV of the Fermi level it is lowest (0.42) at +1.10 eV."]}, "run_times": {"this_property": ["Our DFT code, r²SCAN single point with density of states, 2 runs (9 atoms, 1,800-point k-mesh for the density of states, spin-polarised): 74 s (360 k-points) and 1.7 min (1,134 k-points) on 16 vCPUs (AMD EPYC)."]}}